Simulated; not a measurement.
{"formula": "Ti3Ni5", "space_group": "P4/mmm", "property": "optical response and colour of a metal", "method": {"name": "r²SCAN", "program": "dft", "known_error": "In our tests on 21 metals, its reflectance near 633 nm missed the measured one by 4 percentage points in the median, but by 19 to 28 in copper, TiN and AuAl₂, and in an earlier test by 38 in VN."}, "notes": ["The spectrum is that of independent particles, without local fields or spin–orbit coupling. The free electrons' damping isn't calculated, but taken as 0.1 eV. The transitions between bands are smeared by 0.1 eV, and their lifetimes, which would smooth peaks and dips, are left out.", "A reflectance is a flat surface's at normal incidence, and the colour is that of its mirror reflection in daylight. They and ε are means over polarisations. The film is free-standing and has that mean ε, and the sunlight is AM1.5G. The sphere is far smaller than the wavelength, and a value for a range is a mean over photon energy.", "The lowest plasmon is taken as the first energy at which ε₁ rises through zero with an ε₂ under 2, or under 5 if that zero is sharp. The strongest peak of energy loss can lie far higher. Over 8 eV ε₁ often grazes zero, so the plasmon can be many eV wide, and another zero could have counted. Its energy hasn't been tested against measurement."], "structure": {"cell": {"a": 3.072, "c": 10.568}, "sites": [["Ti", "1a", 0, 0, 0], ["Ti", "2h", 0.5, 0.5, 0.3604], ["Ni", "1b", 0, 0, 0.5], ["Ni", "2g", 0, 0, 0.2509], ["Ni", "2h", 0.5, 0.5, 0.1225]], "relaxed_in": "r²SCAN", "starting_structure": "a calculated one from the Alexandria database"}, "values": {"unscreened_plasma_energy_of_free_electrons_eV": 3.95, "least_unscreened_plasma_energy_over_polarisations_eV": 2.44, "polarisation_of_plasmon_and_onset": "across c", "lowest_plasmon_eV": 14.21, "interband_onset_eV": null, "reflectance_percent": {"450 nm": 57, "550 nm": 52, "633 nm": 49, "650 nm": 48}, "permittivity_at_633_nm": {"ε1": 19, "ε2": 21}, "interband_ε2": {"0.5 eV": 65, "0.75 eV": 25, "1 eV": 15, "1.25 eV": 13, "1.5 eV": 14, "2 eV": 22, "3 eV": 31, "5 eV": 10}, "colour_CIELAB": {"L*": 77, "a*": -1, "b*": -5, "C*": 5}, "sunlight_absorbed_by_an_opaque_piece_percent": 46, "daylight_through_a_10_nm_film_percent": 16, "width_of_hyperbolic_range_eV": 0.0, "absorption_of_a_small_sphere_in_water_um2_per_um3": {"400 to 700 nm": 7.3, "700 to 1350 nm": 5.9}, "mean_interband_ε2_from_800_to_2500_nm": 22}, "ground_state": {"method": "r²SCAN", "program": "dft", "energy_above_hull_meV_per_atom": 31, "magnetic_order": "none"}, "notes_on_the_results": {"notes": ["The free electrons' plasma energy is 3.95 eV (4.5 across c and 2.4 along c). The plasmon is given for light polarised across c, where the crystal conducts best. That polarisation's ε₁ first rises through zero at 1.24 eV, but with an ε₂ of 14 that is too damped to count as a plasmon. The lowest zero that is sharp, or has little loss, is the plasmon at 14.21 eV.", "Up to 8 eV, the mean ε₂ of the transitions between bands has a local peak of 31 at 2.9 eV. For light polarised across c, the ε₂ of the transitions between bands is already over 1 at 0.3 eV, the lowest energy that is looked at, so no onset is given. A clear window, in which it stays under 1 just above the plasmon, is looked for only where the plasmon lies under 5 eV.", "At 633 nm, by axis, ε is 12 + 16i across c and 32 + 30i along c. Depending on the polarisation, it reflects 44% across c and 57% along c, a contrast of 13 points.", "Between 0.5 and 5 eV, a small sphere of it in water absorbs with its most prominent peak at 1.18 eV, where its cross-section for each volume is 7.1 μm² per μm³ and ε is −2.7 + 14i for the polarisation that absorbs most. By 5 eV that cross-section has risen further, to 47. The sphere's plasmon needs ε₁ near −3.5 and a small ε₂.", "From 0.66 eV to 1.23 eV, ε₁ is negative for one polarisation and positive for another. But to count as hyperbolic it has to be larger in size than ε₂ in both, and no such range is 0.05 eV wide. Within that stretch it comes nearest at 1.01 eV, where ε is −14 + 16i across c and 13 + 15i along c."]}, "run_times": {"this_property": ["r²SCAN single point with independent-particle optics (8 atoms, 588 k-points, 147-point k-mesh for the optics, 139 bands, k·p interpolation between the k-points): 70 s on 4 vCPUs (AMD EPYC)."]}}